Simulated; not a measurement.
{"formula": "ZrSi2", "space_group": "P6_222", "property": "electric field gradients and quadrupole couplings", "method": {"name": "r²SCAN", "program": "dft", "known_error": "In our tests on 74 crystals, 83 quadrupole couplings of various elements lay typically 10% from the measured ones, and within 25% four times in five, though small ones can be far off."}, "notes": ["The gradients are for atoms at rest. Vzz is the tensor's principal value of largest size. A coupling is the size of eQVzz/h, for the isotope's tabulated quadrupole moment Q (Stone, IAEA, INDC(NDS)-0833, 2021)."], "caution": "Some of these results are doubtful; see the notes after them.", "values": {"sites": {"Zr": {"Vzz_1e21_V_per_m2": 2.57, "asymmetry": 0.13, "Vzz_axis": "at right angles to c (towards a neighbouring Si)", "isotope": "91Zr", "quadrupole_coupling_size_MHz": 10.9, "highest_NQR_line_MHz": 3.27}, "Si": {"Vzz_1e21_V_per_m2": -2.95, "asymmetry": 0.48}}}, "structure": {"cell": {"a": 5.003, "c": 6.902}, "sites": [["Zr", "3c", 0.5, 0, 0], ["Si", "6i", 0.1567, 0.3134, 0]], "relaxed_in": "r²SCAN", "starting_structure": "a calculated one from the Alexandria database"}, "ground_state": {"method": "r²SCAN", "program": "dft", "energy_above_hull_meV_per_atom": 169, "magnetic_order": "none"}, "notes_on_the_results": {"notes": ["Among the atoms of Zr, Vzz lies along 3 different directions.", "At Si, a coarser mesh of k-points may change the gradient by up to a quarter, or by 0.04 × 10²¹ V/m² where it is small.", "The remaining notes are on the crystal's structure and ground state.", "The crystal lies 169 meV per atom above another structure of this formula, a measured one (COD 1532424) in space group Cmcm."]}, "run_times": {"this_property": ["r²SCAN single point with electric field gradients (9 atoms, 3,072 k-points): 11 s on 16 vCPUs (AMD EPYC).", "r²SCAN single point with electric field gradients (9 atoms, 1,521 k-points): 15 s on 4 vCPUs (AMD EPYC).", "Together these used 3.9 vCPU-minutes."]}}